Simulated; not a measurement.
{"formula": "Ti2FePt", "space_group": "P4/mmm", "property": "orbital make-up of the electronic states", "method": {"name": "r²SCAN, with Löwdin's projections of the states", "program": "our DFT code", "known_error": "In our tests on 61 crystals, our DFT code and VASP agreed within 0.05 eV on a centre and 1 point on a share nine times in ten, but another choice of orbitals often changes a share by 10 to 60% of itself, and typically moves a centre by 0.1 eV, or by 0.3 for an early metal's d and 0.7 for a metal's p."}, "notes": ["Our DFT code projects the states on free atoms' orbitals, made orthogonal by Löwdin's method, and our own script averages over energy, so counts and shares are approximate.", "A shell's centre is the mean energy of the middle 80% of its filled states, over all its element's atoms, and its marks are the means around their 10% and 90% points. Its count includes its share of the bonds, so a formally empty shell has one too.", "Energies are from the Fermi level, and states are counted down to −12 eV, or −17 for Ti 3d. A shell may have gaps between its marks, so its centre is a mean and needn't be a level. Weight in a distant band can pull a mark far out, and the centre too.", "Densities of states are of both spins, and are converged to about 5%, except beside narrow peaks and in dips. Those at the Fermi level are averaged over about 0.1 eV, so beside a steep edge they take in its tail.", "The rest of the states lies in shells that aren't named, such as most elements' outer s, or in no orbital, as between the atoms. Most metals' empty p shells aren't projected on, so their neighbours' counts and shares take in part of that weight.", "These states are calculated without spin–orbit coupling, which would split Pt 5d.", "The remaining notes are on the crystal's structure and ground state.", "r²SCAN puts the magnetic metals Cr, Fe and Co too low in energy beside many of their compounds, so one that has been made can seem unstable, most of all where that element is among its competing phases.", "r²SCAN can give a metal moments that are too large, or that the real one lacks, and can choose the wrong order."], "structure": {"cell": {"a": 3.034, "c": 6.354}, "sites": [["Ti", "2g", 0, 0, 0.2303], ["Fe", "1c", 0.5, 0.5, 0], ["Pt", "1d", 0.5, 0.5, 0.5]], "relaxed_in": "r²SCAN", "starting_structure": "a calculated one from the Alexandria database"}, "values": {"filled_shells": {"Ti 3d": {"electrons_per_atom": 2.9, "centre_eV": -2.31, "lower_mark_eV": -4.9, "upper_mark_eV": -0.4}, "Fe 3d": {"electrons_per_atom": 6.8, "centre_eV": -2.22, "lower_mark_eV": -3.7, "upper_mark_eV": -0.8}, "Pt 5d": {"electrons_per_atom": 8.9, "centre_eV": -4.29, "lower_mark_eV": -5.6, "upper_mark_eV": -2.3}}, "states_at_the_fermi_level_per_eV_per_atom": 0.56, "mean_states_per_eV_per_atom_in_ranges_from_the_fermi_level": {"−1.5 to 0 eV": 0.81, "−0.3 to 0 eV": 0.7, "0 to 0.3 eV": 0.64, "0 to 1.5 eV": 1.18}, "shares_at_the_fermi_level_percent": {"Ti 3d": 52, "Fe 3d": 15, "Pt 5d": 14, "the rest": 19}, "states_at_the_fermi_level_per_eV_per_atom_of_its_element": {"Ti 3d": 0.58, "Fe 3d": 0.34, "Pt 5d": 0.31}}, "ground_state": {"method": "r²SCAN", "program": "our DFT code", "energy_above_hull_meV_per_atom": 40, "magnetic_order": "antiferromagnetic"}, "notes_on_the_results": {"notes": ["Within 1.5 eV of the Fermi level the density of states, per eV and atom and averaged over about 0.1 eV, is highest (1.66) at +0.85 eV. Within 1.5 eV of the Fermi level it is lowest (0.56) at the Fermi level."]}, "run_times": {"this_property": ["Our DFT code, r²SCAN single point with density of states (8 atoms, 432 k-points, 2,904-point k-mesh for the density of states, spin-polarised): 21 s on 16 vCPUs (AMD EPYC)."]}}